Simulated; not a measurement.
{"formula": "Co2Pt3", "space_group": "I4/mmm", "property": "electric field gradients and quadrupole couplings", "method": {"name": "r²SCAN", "program": "dft", "known_error": "These runs use the DFT code's usual PAW data, as the ground state did."}, "notes": ["The gradients are for atoms at rest. Vzz is the tensor's principal value of largest size. A coupling is the size of eQVzz/h, for the isotope's tabulated quadrupole moment Q (Stone, IAEA, INDC(NDS)-0833, 2021). A site's number counts its element's sites in the structure's order.", "Spin–orbit coupling is left out, which can move the gradients at and beside Pt. In our tests it moved some heavy elements' by next to nothing, and Bi's in Bi₂Se₃ by over half.", "The gradients are those of the magnetic state, whose order, uneven filling of the orbitals or slight distortion can give a site a gradient or an asymmetry that the structure's symmetry forbids. Where it makes a site's atoms differ, the largest is given. An NQR line leaves out the hyperfine field of that order, which would split it.", "The remaining notes are on the crystal's structure and ground state.", "r²SCAN puts the magnetic metals Cr, Fe and Co too low in energy beside many of their compounds, so one that has been made can seem unstable, most of all where that element is among its competing phases.", "r²SCAN can give a metal moments that are too large, or that the real one lacks, and can choose the wrong order."], "caution": "Some of these results are doubtful; see the notes after them.", "structure": {"cell": {"a": 2.699, "c": 18.881}, "sites": [["Co", "4e", 0, 0, 0.4016], ["Pt", "2a", 0, 0, 0], ["Pt", "4e", 0, 0, 0.1936]], "relaxed_in": "r²SCAN", "starting_structure": "a calculated one from the Alexandria database"}, "values": {"sites": {"Co": {"Vzz_1e21_V_per_m2": -6.02, "asymmetry": 0.0, "isotope": "59Co", "quadrupole_coupling_size_MHz": 61.1, "highest_NQR_line_MHz": 13.1}, "Pt1": {"Vzz_1e21_V_per_m2": 7.11, "asymmetry": 0.0, "Vzz_axis": "along c"}, "Pt2": {"Vzz_1e21_V_per_m2": 7.18, "asymmetry": 0.0, "Vzz_axis": "along c"}}}, "ground_state": {"method": "r²SCAN", "program": "dft", "energy_above_hull_meV_per_atom": 1, "magnetic_order": "ferromagnetic"}, "notes_on_the_results": {"notes": ["By Löwdin's projections in the DFT code, Pt1's d orbitals hold 9.03 electrons, and dxy + dx²−y² − (dxz + dyz)/2 − dz² is −0.07, with z along the axis of Vzz; Pt2's d orbitals hold 9.02 electrons, and dxy + dx²−y² − (dxz + dyz)/2 − dz² is −0.05, with z along the axis of Vzz. These counts move charge from anions to cations, so they compare only between sites with like neighbours, and to about 0.03 electron. A positive imbalance makes Vzz more positive, but uneven p orbitals, which aren't counted, often outweigh it.", "The gradient at Pt1 and Pt2 is what is left of large parts that cancel.", "At Co, a coarser mesh of k-points may change the gradient by up to a quarter, or by 0.04 × 10²¹ V/m² where it is small.", "We haven't compared a gradient at Pt1 and Pt2 with measurement, so the known error doesn't cover it."]}, "run_times": {"this_property": ["r²SCAN single point with electric field gradients (5 atoms, 5,400 k-points, spin-polarised): 1.8 min on 4 vCPUs (Intel Xeon).", "r²SCAN single point with electric field gradients on a coarser k-mesh as a check (5 atoms, 3,125 k-points, spin-polarised): 79 s on 4 vCPUs (Intel Xeon).", "r²SCAN single point (5 atoms, 1,600 k-points, spin-polarised): 53 s on 4 vCPUs (AMD EPYC).", "Together these used 16 vCPU-minutes."]}}